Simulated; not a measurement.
{"formula": "Y2Ir3CuGe4", "space_group": "P-4m2", "property": "orbital make-up of the electronic states", "method": {"name": "r²SCAN, with Löwdin's projections of the states", "program": "our DFT code", "known_error": "In our tests on 61 crystals, our DFT code and VASP agreed within 0.05 eV on a centre and 1 point on a share nine times in ten, but another choice of orbitals often changes a share by 10 to 60% of itself, and typically moves a centre by 0.1 eV, or by 0.3 for an early metal's d and 0.7 for a metal's p."}, "notes": ["Our DFT code projects the states on free atoms' orbitals, made orthogonal by Löwdin's method, and our own script averages over energy, so counts and shares are approximate.", "A shell's centre is the mean energy of the middle 80% of its filled states, over all its element's atoms, and its marks are the means around their 10% and 90% points. Its count includes its share of the bonds, so a formally empty shell has one too.", "Energies are from the Fermi level, and states are counted down to −12 eV, or −17 for Y 4d, Ge 4s and Ge 4p. A shell may have gaps between its marks, so its centre is a mean and needn't be a level. Weight in a distant band can pull a mark far out, and the centre too.", "Densities of states are of both spins, and are converged to about 5%, except beside narrow peaks and in dips. Those at the Fermi level are averaged over about 0.1 eV, so beside a steep edge they take in its tail.", "The rest of the states lies in shells that aren't named, such as most elements' outer s, or in no orbital, as between the atoms. Most metals' empty p shells aren't projected on, so their neighbours' counts and shares take in part of that weight.", "The d shell of Y is wide enough to take in part of the neighbours' states, so its weight in the filled states and at the Fermi level can be too high.", "These states are calculated without spin–orbit coupling, which would split Ir 5d."], "values": {"filled_shells": {"Y 4d": {"electrons_per_atom": 2.0, "centre_eV": -2.69, "lower_mark_eV": -8.1, "upper_mark_eV": -0.3}, "Ir 5d": {"electrons_per_atom": 8.1, "centre_eV": -3.1, "lower_mark_eV": -5.5, "upper_mark_eV": -1.1}, "Cu 3d": {"electrons_per_atom": 9.7, "centre_eV": -3.43, "lower_mark_eV": -4.5, "upper_mark_eV": -2.4}, "Ge 4s": {"electrons_per_atom": 1.4, "centre_eV": -9.56, "lower_mark_eV": -11.4, "upper_mark_eV": -4.4}, "Ge 4p": {"electrons_per_atom": 2.9, "centre_eV": -3.99, "lower_mark_eV": -6.8, "upper_mark_eV": -0.7}}, "states_at_the_fermi_level_per_eV_per_atom": 0.42, "mean_states_per_eV_per_atom_in_ranges_from_the_fermi_level": {"−1.5 to 0 eV": 0.55, "−0.3 to 0 eV": 0.54, "0 to 0.3 eV": 0.4, "0 to 1.5 eV": 0.37}, "shares_at_the_fermi_level_percent": {"Ir 5d": 31, "Ge 4p": 29, "Y 4d": 28, "Cu 3d": 3, "Ge 4s": 2, "the rest": 7}, "states_at_the_fermi_level_per_eV_per_atom_of_its_element": {"Y 4d": 0.58, "Ir 5d": 0.43, "Cu 3d": 0.13, "Ge 4s": 0.022, "Ge 4p": 0.3}}, "structure": {"cell": {"a": 4.183, "c": 10.1}, "sites": [["Y", "2g", 0, 0.5, 0.2533], ["Ir", "1a", 0, 0, 0], ["Ir", "2g", 0, 0.5, 0.6293], ["Cu", "1b", 0.5, 0.5, 0], ["Ge", "1c", 0.5, 0.5, 0.5], ["Ge", "1d", 0, 0, 0.5], ["Ge", "2g", 0, 0.5, 0.8679]], "relaxed_in": "r²SCAN", "starting_structure": "a calculated one from the Alexandria database"}, "ground_state": {"method": "r²SCAN", "program": "our DFT code", "energy_above_hull_meV_per_atom": 53, "magnetic_order": "none"}, "notes_on_the_results": {"notes": ["Within 1.5 eV of the Fermi level the density of states, per eV and atom and averaged over about 0.1 eV, is highest (0.69) at −0.35 eV. Within 1.5 eV of the Fermi level it is lowest (0.26) at the upper end of that range."]}, "run_times": {"this_property": ["Our DFT code, r²SCAN single point with density of states (10 atoms, 324 k-points, 1,792-point k-mesh for the density of states): 29 s on 16 vCPUs (AMD EPYC)."]}}